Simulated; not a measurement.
{"step": "As–H + H₂O → As–OH + H₂", "site": "a dangling bond on As, backed by one As, one Ga and one In", "place": "1.3 Å into the In₀.₅Ga₀.₅As from interface 1, the upper As-terminated (001) face of In₀.₅Ga₀.₅As under Al₂O₃", "stack": "Al₂O₃ on As-terminated In₀.₅Ga₀.₅As(001)", "series": ["a molecule that takes the H off one passivated site (at H105, a dangling bond on As, backed by one As, one Ga and one In) in a stack of Al₂O₃ on As-terminated In₀.₅Ga₀.₅As(001), by the molecule", "the step X–H + H₂O → X–OH + H₂ (X is the site's own atom), at the dangling bonds in a stack of Al₂O₃ on As-terminated In₀.₅Ga₀.₅As(001)"], "model": "The clean cell has 247 atoms and is 11.8 × 11.7 Å in the plane. It repeats 20 Å of In₀.₅Ga₀.₅As and 12 Å of amorphous Al₂O₃, with no vacuum. The cell is a periodic stack of 20 Å of In₀.₅Ga₀.₅As(001), at its own r²SCAN lattice in the plane, and 12 Å of amorphous Al₂O₃, of about 3.2 g/cm³. The alloy is ordered, with In and Ga in alternate planes that are normal to the interface. The channel's two faces have 13 As–Al and 4 As–H bonds, and 4 As–As between their own atoms. The film has just enough oxygen to close every shell. The learned potentials NEP89 and PET-MAD melted the film and cooled it over about 110 ps, with restraints that kept the faces' chosen bonds, the layers and a small dipole, and kept it from crystallising. It was chosen from several such quenches for a clean gap and a weak field in the channel, in r²SCAN. r²SCAN made and undid 12 defects in it, to let it settle, and relaxed its atoms and its period. A real interface has many local structures, and this is only one model. Its faces' As was allowed to bond to the film's metal but not to O, which sets a large dipole. Seven As atoms there are threefold. In HSE06 the film's bands, and probably its defects' levels with them, lie 1.7 eV lower against the channel than on a cation-terminated (001) face, and the barrier for electrons is 1.1 eV in place of 2.8. Measured barriers are nearer the latter.", "method": "Plane-wave PAW DFT in our DFT code, with waves that fade out about a cutoff of 510 eV and end at 561, the one k-point (¼, ¼, ¼) and 0.01 eV of Gaussian smearing. A model of springs sketched routes for this step, with its possible partners and the sides from which they meet. A learned potential followed those, and proposed 4 routes. The meta-GGA r²SCAN took a single point at each one's top, and relaxed the ends of the lowest 2, with all atoms free in a fixed lattice. It ran a climbing-image nudged elastic band of five inner images on 2 of them, and the one with about the lowest top is given, with a preference for the named bonds and for low ends. The screened hybrid HSE06 then relaxed that route's ends and band again. The values in the double range-separated hybrid HISS are single points on HSE06's structures. The values in r²SCAN+rVV10 and the GGA RPBE are single points on r²SCAN's structures. The periodic images of each stage's fitted dipole are removed by this study's own model of layered dielectrics. Every functional's start, top and end were solved with a search for lower electronic states. This is one step at one site of one model, and another mechanism can be lower. The energies have no vibrations, tunnelling or temperature.", "known_errors": "Against 10 measured activation energies of H₂'s reaction with dangling bonds and of the H's loss, with zero-point terms, HSE06 was 0.35 eV off on average (16% of their size). That missed our marks, but beat predicting no change between like cases. The others' mean misses were: HISS 0.36 eV (17%), r²SCAN 0.39 eV (18%). At the Si and Ge of a channel, its barriers counted from H₂ in the gas were on average 0.33 eV too low (21%), and its energies to free an H atom 0.48 eV too high (18%). Some of the measured barriers count from H₂ dissolved in the oxide, which could move that first error by 0.1 eV (6%) either way. Those are all in Si, SiGe, SiC or SiO₂, and no other material's, passivant's or step's energy was checked. In 162 cases drawn at random, a wider search from another seed found a top over 0.1 eV lower in r²SCAN for 11, by up to 1.05 eV (65% of its barrier). In 124 cases, VASP's r²SCAN barrier on the same structures differed by 0.01 eV on average (0.9%).", "notes": ["In HSE06 and r²SCAN the program warned that an end may lie above its minimum, which would make the barrier from it too low.", "In HSE06 the path passes a well of at least 0.60 eV, so it is more than one step, and only one of its tops was climbed.", "In r²SCAN the path passes a well of at least 0.71 eV, so it is more than one step, and only one of its tops was climbed.", "In r²SCAN the path dips at least 0.06 eV under its end on that side of the top, so the barrier from that dip is higher."], "conventions": "The reaction energy is the end's less the start's. Each is this route's own local minimum, with the reactants or the products side by side, and their lowest form can lie well under it. Atoms keep their numbers in the clean stack, but for added ones and the site's own H, which follow those, and z runs across the layers. Each near atom is given in one periodic image, so a bond may cross the cell's edge. An IAO charge is an atom's charge in our DFT code's intrinsic atomic orbitals.", "bonds_in_HSE06": {"broken": ["As99–H248", "O249–H251"], "formed": ["As99–O249", "H248–H251"]}, "barrier_eV": {"HSE06": 1.72, "HISS": 1.89, "r²SCAN": 1.59, "r²SCAN+rVV10": 1.6, "RPBE": 1.38}, "reverse_barrier_eV": {"HSE06": 1.16, "HISS": 1.19, "r²SCAN": 1.15, "r²SCAN+rVV10": 1.17, "RPBE": 1.25}, "reaction_energy_eV": {"HSE06": 0.56, "HISS": 0.69, "r²SCAN": 0.44, "r²SCAN+rVV10": 0.43, "RPBE": 0.13}, "eV over the neutral passivated site alone and H₂O in the gas": {"start": {"HSE06": -0.18, "HISS": -0.31, "r²SCAN": -0.4, "r²SCAN+rVV10": -0.62, "RPBE": 0.41}, "top": {"HSE06": 1.54, "HISS": 1.58, "r²SCAN": 1.19, "r²SCAN+rVV10": 0.98, "RPBE": 1.79}, "end": {"HSE06": 0.38, "HISS": 0.39, "r²SCAN": 0.04, "r²SCAN+rVV10": -0.19, "RPBE": 0.54}}, "agreement_of_the_functionals": {"spread_of_the_barrier": "0.51 eV, or 30% of HSE06's barrier", "all_give_the_reaction_energy_one_sign": true}, "paths": {"HSE06": {"distance_along_it_angstrom": [0.0, 2.02, 4.59, 4.76, 6.63, 7.55, 9.77], "uncorrected_energy_eV": [0.0, 1.74, 0.52, 0.53, 1.12, 1.0, 0.56], "lengths_angstrom": {"As99–H248": [1.51, 2.1, 3.32, 3.28, 3.31, 3.35, 3.4], "As99–O249": [3.1, 3.19, 3.27, 3.28, 2.16, 1.99, 1.92], "H248–H251": [2.41, 0.8, 0.75, 0.75, 0.74, 0.75, 0.75], "O249–H251": [0.97, 1.66, 2.76, 2.75, 2.37, 2.38, 2.77]}}, "r²SCAN": {"distance_along_it_angstrom": [0.0, 1.13, 2.21, 4.24, 5.71, 7.6, 9.39], "uncorrected_energy_eV": [0.0, 0.17, 1.61, 0.38, 1.09, 0.76, 0.44], "lengths_angstrom": {"As99–H248": [1.51, 1.52, 2.1, 3.0, 3.32, 3.4, 3.42], "As99–O249": [3.1, 3.06, 3.19, 3.29, 2.97, 2.0, 1.93], "H248–H251": [2.42, 1.69, 0.81, 0.74, 0.75, 0.74, 0.75], "O249–H251": [0.97, 0.97, 1.62, 2.63, 2.46, 2.37, 2.76]}}}, "hydrogen's_vibrations_in_r²SCAN": {"moving_atoms_with_all_others_held": ["H248", "H251"], "harmonic_modes_per_cm": {"start": [447, 480, 783, 1171, 2175, 3459], "top": ["600i", 260, 713, 862, 1018, 3181], "end": [178, 292, 414, 460, 540, 4254]}, "zero_point_energy_to_add_eV": {"barrier": {"H": -0.154, "D": -0.109}, "reverse_barrier": {"H": -0.007, "D": -0.005}, "reaction_energy": {"H": -0.147, "D": -0.104}}}, "rates": {"about": "Estimates as (kT/h) exp(−barrier/kT), with any zero-point term above, and with no entropy or tunnelling. They are for atoms that already lie as at that end, so the supply of a reactant isn't in them. A barrier under 0.15 eV has none, nor has a path with no top between its ends, or an end that is held or that lies over a dip. The isotope ratio is from the harmonic partition functions of the modes above. An error of 0.1 eV is a factor of 18 at 125 °C, and of 6 at 400 °C.", "forward at 125 °C": {"log10_per_second": {"HSE06": -6.9, "HISS": -9.1, "r²SCAN": -5.3, "r²SCAN+rVV10": -5.4, "RPBE": -2.6}, "spread_in_decades": 6.5, "rate_over_that_with_D_for_every_moving_H": 3.7}, "forward at 400 °C": {"log10_per_second": {"HSE06": 1.4, "HISS": 0.1, "r²SCAN": 2.4, "r²SCAN+rVV10": 2.3, "RPBE": 4.0}, "spread_in_decades": 3.9, "rate_over_that_with_D_for_every_moving_H": 2.2}, "reverse at 125 °C": {"log10_per_second": {"HSE06": -1.7, "HISS": -2.1, "r²SCAN": -1.5, "r²SCAN+rVV10": -1.8, "RPBE": -2.8}, "spread_in_decades": 1.3, "rate_over_that_with_D_for_every_moving_H": 1.7}, "reverse at 400 °C": {"log10_per_second": {"HSE06": 4.5, "HISS": 4.3, "r²SCAN": 4.6, "r²SCAN+rVV10": 4.4, "RPBE": 3.8}, "spread_in_decades": 0.8, "rate_over_that_with_D_for_every_moving_H": 1.7}}, "electrons_in_HSE06": {"gap of In₀.₅Ga₀.₅As, eV": 0.52, "start": {"iao_charges": {"H248": -0.01, "O249": -0.65, "H250": 0.41, "H251": 0.41, "As99": 0.01}}, "top": {"iao_charges": {"H248": -0.04, "O249": -0.83, "H250": 0.36, "H251": 0.11, "As99": 0.21}, "localised orbitals over the valence edge of In₀.₅Ga₀.₅As": [{"eV": 0.73, "spin": "both", "filling": 0.0, "largest_shares": {"As99": 0.39, "As104": 0.09, "H248": 0.07}}]}, "end": {"iao_charges": {"H248": 0.01, "O249": -0.7, "H250": 0.39, "H251": 0.0, "As99": 0.41}}}, "ends_in_HSE06": {"start": [{"atom": "H248", "bonds_angstrom": {"As99": 1.509}}, {"atom": "O249", "bonds_angstrom": {"H250": 0.965, "H251": 0.97, "Al200": 2.029}, "bond_angles_degrees": [107.8, 121.5, 122.6]}, {"atom": "H250", "bonds_angstrom": {"O249": 0.965}}, {"atom": "H251", "bonds_angstrom": {"O249": 0.97}}, {"atom": "As99", "bonds_angstrom": {"H248": 1.509, "As104": 2.452, "In91": 2.664, "Ga92": 2.671}, "bond_angles_degrees": [91.2, 106.1, 106.7, 113.0, 113.3, 123.5]}], "end": [{"atom": "H248", "bonds_angstrom": {"H251": 0.75}}, {"atom": "O249", "bonds_angstrom": {"H250": 0.966, "As99": 1.916, "Al200": 2.037}, "bond_angles_degrees": [100.1, 103.9, 155.9]}, {"atom": "H250", "bonds_angstrom": {"O249": 0.966}}, {"atom": "H251", "bonds_angstrom": {"H248": 0.75}}, {"atom": "As99", "bonds_angstrom": {"O249": 1.916, "As104": 2.508, "Ga92": 2.623, "In91": 2.656}, "bond_angles_degrees": [102.6, 102.7, 106.2, 107.3, 118.4, 118.6]}]}, "near_atoms_in_HSE06_angstrom": {"start": {"H251": [1.55, -0.43, -0.24], "H248": [-0.83, -0.09, -0.31], "O249": [1.21, -1.33, -0.15], "H250": [0.72, -1.55, -0.95], "As99": [-0.99, 0.1, -1.8], "Al200": [0.73, -2.11, 1.66], "O170": [1.25, -0.48, 2.28], "O229": [-1.02, -1.6, 2.3], "Al185": [-0.33, -0.18, 3.18], "O217": [-1.75, 0.86, 2.64], "Ga92": [1.26, 0.9, -3.0], "O153": [-0.03, -3.47, 0.52], "As104": [-2.93, 1.56, -1.45], "As100": [3.1, 1.55, -1.37], "Al119": [2.75, 0.29, 2.85], "In91": [-1.93, -2.2, -2.75], "Al190": [-0.81, 2.37, 3.18], "O222": [-0.31, 3.58, 2.07], "O128": [2.44, -2.99, 1.42], "O228": [0.47, 1.39, 3.86], "Al135": [1.59, -4.14, 0.27], "O151": [4.02, -0.52, 1.88], "As97": [0.58, 4.28, -1.46], "O232": [3.32, 2.01, 2.84], "Al113": [0.11, 4.75, 0.87], "In89": [-1.66, 3.56, -2.65], "Al180": [4.05, -2.3, 1.67], "As83": [-0.16, 2.27, -4.45], "O201": [3.1, 4.04, 1.11], "Al117": [4.21, 2.8, 1.47], "In95": [3.95, -2.31, -2.66], "As103": [5.01, -0.06, -1.71], "As88": [-3.47, -0.87, -4.39]}, "top, those over 0.1 Å from the start": {"H251": [0.0, 0.0, 0.0], "H248": [-0.53, 0.6, -0.01], "O249": [0.97, -1.35, -0.08], "H250": [0.6, -1.82, -0.82], "As99": [-1.0, 0.24, -2.02], "Al200": [0.68, -2.06, 1.56], "Ga92": [1.38, 0.98, -3.01], "O153": [-0.09, -3.6, 0.51], "As104": [-2.83, 1.63, -1.63], "In89": [-1.54, 3.7, -2.71]}, "end, those over 0.1 Å from the start": {"H251": [0.62, 1.85, 0.78], "H248": [1.18, 1.8, 0.29], "O249": [0.13, -0.74, -0.06], "H250": [0.55, 0.06, 0.26], "As99": [-0.62, -0.24, -1.75], "Al200": [0.48, -1.98, 1.53], "O170": [1.12, -0.44, 2.27], "O229": [-1.2, -1.55, 2.35], "Al185": [-0.43, -0.15, 3.23], "Ga92": [1.45, 0.75, -3.02], "O153": [-0.17, -3.41, 0.43], "As104": [-2.55, 1.28, -1.24], "As100": [3.23, 1.52, -1.44], "Al119": [2.64, 0.33, 2.83], "In91": [-1.82, -2.39, -2.75], "O128": [2.27, -2.74, 1.2], "Al135": [1.47, -4.04, 0.2], "O151": [3.93, -0.46, 1.87], "As97": [0.67, 4.25, -1.41], "In89": [-1.52, 3.38, -2.56], "Al180": [3.91, -2.22, 1.63], "As83": [-0.04, 2.14, -4.4], "In95": [4.05, -2.39, -2.62], "As103": [5.12, -0.11, -1.72], "As88": [-3.31, -0.95, -4.34]}}, "other_routes_in_r²SCAN": ["Its top lies 0.80 eV under the given one's, and in it As99–O249 doesn't change as named."], "run_times": ["r²SCAN relaxation in our DFT code (247 atoms): 162 s on 16 vCPUs (AMD EPYC).", "r²SCAN single point with a search for lower states in our DFT code, 2 runs (247 to 250 atoms): 108 to 267 s each on 32 vCPUs (AMD EPYC, Intel Xeon).", "sketches of the reaction's routes from a model of springs: 3 s on 2 vCPUs (Intel Xeon).", "searches for saddles and their ends with a learned potential, and not DFT (250 atoms): 183 s on one shared H100.", "r²SCAN single point in our DFT code, 4 runs (250 atoms): 93 to 144 s each on 16 vCPUs (AMD EPYC, Intel Xeon).", "r²SCAN relaxation of a reaction's end in our DFT code, 4 runs (250 atoms): 184 to 1,646 s each on 16 vCPUs (AMD EPYC, Intel Xeon).", "r²SCAN elastic band in our DFT code, 2 runs (250 atoms): 1,412 to 1,689 s each on 32 vCPUs (AMD EPYC, Intel Xeon).", "r²SCAN single point with a search for lower states in our DFT code, 2 runs (250 atoms): 16 to 21 s each on one H100.", "HSE06 relaxation in our DFT code (247 atoms): 280 s on 32 vCPUs (AMD EPYC).", "HSE06 single point with a search for lower states in our DFT code (247 atoms): 54 s on one H200.", "HSE06 relaxation of a reaction's end in our DFT code, 2 runs (250 atoms): 21 to 29 s each on one H100.", "HSE06 elastic band in our DFT code (250 atoms): 301 s on one H100.", "HSE06 single point with a search for lower states in our DFT code, 3 runs (250 atoms): 56 to 66 s each on one H100.", "HISS single point with a search for lower states in our DFT code, 3 runs (250 atoms): 72 to 82 s each on one H100.", "HISS single point with a search for lower states in our DFT code (247 atoms): 81 s on one H200.", "RPBE single point with a search for lower states in our DFT code, 2 runs (247 to 250 atoms): 78 to 98 s each on 32 vCPUs (AMD EPYC).", "RPBE single point with a search for lower states in our DFT code, 2 runs (250 atoms): 13 to 15 s each on one H100.", "r²SCAN+rVV10 single point with a search for lower states in our DFT code, 3 runs (247 to 250 atoms): 88 to 554 s each on 32 vCPUs (AMD EPYC, Intel Xeon).", "r²SCAN+rVV10 single point with a search for lower states in our DFT code (250 atoms): 21 s on one H100.", "r²SCAN displacements of hydrogen in our DFT code, 3 runs (250 atoms): 941 to 1,841 s each on 16 vCPUs (Intel Xeon)."]}